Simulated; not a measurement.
{"formula": "BaNbSbO6", "space_group": "P-31c", "property": "point defect", "of": {"defect": "W on Sb's site"}, "method": {"name": "DD-RSH-CAM supercell at one k-point, with the atoms held where r²SCAN left them after a search in PBEsol, and corrected for its size", "program": "VASP 6.6.1, with our DFT code for the band gap and the permittivities, and pydefect 0.10.1 for the correction", "known_error": "Seventeen donors' levels were 0.19 eV from measured ones on average, but the six deeper than 0.1 eV were 0.4 off and the worst 1.7."}, "notes": ["Charges from +1 to −1 were calculated, in a supercell of 72 atoms whose images lie 10.7 Å apart. There, at one mean-value k-point, away from Γ, VASP relaxed ten defect structures with PBEsol, and then, with r²SCAN, the best at each charge that the defect held. A relaxation stops, often at its first step in the second functional, once it is predicted to gain under 4 meV more in the first or 8 meV in the second, and that gain is counted. One that runs out of steps may have up to 50 meV left. The size correction (after Kumagai and Oba) uses a static permittivity of 12.2 to 15.5 by axis.", "Where W has a partly filled d or f shell, its levels are less sure, since its structures and spins come from semilocal functionals, and a hybrid too can misplace such a shell.", "Only the nearest neighbours are listed, so longer bonds may be left out.", "The remaining notes are on the crystal's structure and ground state.", "In a wide-gap oxide of Ti, V, Nb, Ta, Mo or W, the gap in r²SCAN is typically 0 to 15% below the measured edge of absorption, by our tests."], "caution": "Some of these results are doubtful; see the notes after them.", "values": {"host_band_gap_eV": 5.94, "stable_charges": [1, 0, -1], "further_charges_may_be_stable": true, "transition_levels": [{"charges": "+1/0", "above_valence_band_eV": 4.69, "below_conduction_band_eV": 1.25}, {"charges": "0/-1", "above_valence_band_eV": 5.68, "below_conduction_band_eV": 0.26}]}, "structure": {"cell": {"a": 5.368, "c": 11.401}, "sites": [["Ba", "2b", 0, 0, 0], ["Nb", "2c", "1/3", "2/3", 0.25], ["Sb", "2d", "2/3", "1/3", 0.25], ["O", "12i", 0.0012, 0.393, 0.6523]], "relaxed_in": "r²SCAN", "starting_structure": "a calculated one from the Alexandria database"}, "ground_state": {"method": "r²SCAN", "program": "our DFT code", "energy_above_hull_meV_per_atom": 47, "magnetic_order": "none"}, "notes_on_the_results": {"notes": ["VASP then ran DD-RSH-CAM on four of the defect's structures and on the perfect cell, with the atoms held. Those are the states that were stable in r²SCAN or might become so, with any other spin that lay lowest in PBEsol but that neither of the two could hold, and the hybrid hasn't tested any other charge. The valence-band top is the perfect cell's highest level, moved by r²SCAN's step from its k-point to the true top, and the gap of 5.9 eV is DD-RSH-CAM's by our DFT code. These values leave out spin–orbit coupling, which hardly changes the ground state's gap. DD-RSH-CAM's share of exact exchange falls from 100% at short range to 27% at long range, which is the inverse of the crystal's electronic permittivity, and is half way between at 0.4 Å. Where a band edge is made of d levels whose shell isn't full, DD-RSH-CAM's gap can be far too wide: by 1 to 3 eV in the monoxides from MnO to NiO (Liu et al., 2020, J. Phys.: Condens. Matter 32, 015502). In our tests it is 0.7 eV too wide in TiO₂, whose shell is empty, and in LiCoO₂, whose cobalt has no moment, it is 6.5 eV where HSE06 gives 4.2.", "As the Fermi level rises through the gap, the defect's charge goes from +1 to 0, then −1. (+1/0) lies 4.69 eV above the valence-band top and 1.25 eV below the conduction-band bottom. (0/−1) lies 5.68 eV above the valence-band top and 0.26 eV below the conduction-band bottom.", "Counting from the valence-band top, the study from r²SCAN's energies, in HSE06's gap of 4.2 eV, has (+1/0) at 3.34 eV. That puts (+1/0) 0.86 eV below HSE06's conduction-band bottom. That study's energy at a charge of 0 isn't plain r²SCAN's, whose self-interaction tends to spread a carrier. The trapped electron's energy is taken from its orbital, as calculated in the same structure without that carrier.", "At a charge of +1, it has 6 O at 1.93 Å, where Sb had 6 O at 1.99 Å. At a charge of 0, with one unpaired electron and 82% of the atoms' spin on one W, it has 6 O at 1.90 to 2.05 Å, where Sb had 6 O at 1.99 Å. At a charge of −1, it has 6 O at 1.87 to 2.14 Å, where Sb had 6 O at 1.99 Å.", "At a charge of −1, DD-RSH-CAM leaves a force of 0.9 eV/Å, net of any in the perfect cell, on an atom, so that state might gain up to some tenths of an eV by relaxing. With self-interaction taken out, the study in r²SCAN traps an electron 0.86 eV from the conduction-band bottom, at a charge of 0. Methods can differ by half an eV or more on such a carrier, even on one structure.", "No starting structure put a second electron into the first one's distortion, so a state with two may lie lower than any here, which would deepen its level or add one."]}, "run_times": {"this_property": ["Our DFT code, r²SCAN DFPT permittivity and Born charges with their ground state (18 atoms, 48 k-points, further k-points of its own for the field's response): 18 s on 16 vCPUs (AMD EPYC).", "Our DFT code, RPA@r²SCAN dielectric matrix at one q-point with its ground state (18 atoms, 4 k-points, 1,187 empty bands, 150 eV screening cutoff): 24 s on 16 vCPUs (AMD EPYC).", "Our DFT code, DD-RSH-CAM single point (18 atoms, 32 k-points): 28 s on 16 vCPUs (AMD EPYC).", "Our DFT code, r²SCAN single point (18 atoms, 48 k-points): 11 s on 4 vCPUs (AMD EPYC).", "Our DFT code, HSE06 single point (18 atoms, 32 k-points): 29 s on 16 vCPUs (AMD EPYC).", "Our DFT code, r²SCAN single point with band energies (18 atoms, 75 k-points, bands at 4 k-points): 9 s on 4 vCPUs (AMD EPYC).", "Our DFT code, r²SCAN DFPT Γ-point phonons, permittivity and Born charges with their ground state (18 atoms, 48 k-points, further k-points of its own for the field's response): 33 s on 16 vCPUs (AMD EPYC).", "pydefect, finite-size charge corrections, 17 runs: 2 to 4 s each on 4 vCPUs, summing to 42 s.", "Its runs, timed or not, include those on the perfect crystal, and the semilocal search for the defect's structures."]}}